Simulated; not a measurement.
{"series": "A film of tetragonal (P4mm) PbZr₀.₅Ti₀.₅O₃ (001), 17 cation planes thick, at the polar bulk's lattice, between Ag(001) electrodes", "what_changes": "the film's endings", "about": "These values are gathered from the members' own records, and the series may have further members that aren't given here. A pair of members is compared in the methods that have both. The methods disagree on it if two put it in opposite orders, each by more than any stated margin, and it's otherwise too close to tell if one is within that margin. Signs are counted likewise. A percentage is null where the mean size is within the margin. Agreement between methods doesn't show that they're right.", "quantities": [{"quantity": "the electron barrier at the top electrode, with the polarisation pointing towards it, with HSE06's band edges, in eV", "methods_and_checks": ["Each is a shorted, periodic stack at 0 K, relaxed in r²SCAN+rVV10 in VASP from one domain, with interfaces that the learned potential PET-MAD proposed. The other methods are single points on that structure. The electrodes are strained onto the film, by amounts and in cells that can differ between members. An alloy is one ordered arrangement. A stack with an electrode of pure Fe, Co or Ni has collinear spin, and any other has no spin, even if it's magnetic. A barrier is the distance from the Fermi level to the film's band edge, extrapolated to its outermost cations along the straight line of the electrostatic potential at its middle's atoms, whose slope is the field. In a polar (001) fluorite that line is fitted with a tail from each face, which falls to 31% a plane, so its field is the one that the middle would have without the faces' distortions. The values with HSE06's edges are r²SCAN+rVV10's, moved by HSE06's shift of the edge in the film's bulk, so for one bulk their changes are r²SCAN+rVV10's own. These ideal interfaces miss our marks against measured ones, which are rough, oxidised and full of defects. Our 52 barriers with HSE06's edges are a mean of 0.6 eV (28%) off, counting three that we couldn't calculate as wholly wrong, and their changes between electrodes 0.47 eV (94%), with 71% of signs right. In GaN the Fermi level always came out too near the valence band, by up to 1.2 eV. In our own tests, HSE06 in the whole stack differed from its edges alone by a mean of 0.15 eV, and by up to 0.7 (25%). An electrode twice as thick moved two stacks' barriers by up to 0.07 eV (3%), and Quantum ESPRESSO matched VASP's PBEsol barriers to a mean of 0.01 eV (under 1%). Faces of nearly the same energy can have very different barriers, and the search can miss a lower one. Between HfO₂, Hf₀.₅Zr₀.₅O₂ and ZrO₂ on one electrode, beyond the usual shift between those films, 30% of the barriers differed by over 0.25 eV (14% of their mean), and the worst by 2.5 eV, which can reverse the change on switching. So such a difference may come from the face that was found, and not from the film or electrode."], "members": [{"member": "ending in (Zr,Ti)O₂", "note": "It has doubts on the k-mesh and carriers that may spill into the film in r²SCAN+rVV10.", "HSE06's edges on r²SCAN+rVV10's line-up": 0.55}, {"member": "ending in PbO", "note": "Symmetry holds its faces, which may be at a saddle point. ", "HSE06's edges on r²SCAN+rVV10's line-up": 1.46}]}, {"quantity": "the electron barrier at the top electrode, with the polarisation pointing towards it, in eV", "methods_and_checks": ["Each is a shorted, periodic stack at 0 K, relaxed in r²SCAN+rVV10 in VASP from one domain, with interfaces that the learned potential PET-MAD proposed. The other methods are single points on that structure. The electrodes are strained onto the film, by amounts and in cells that can differ between members. An alloy is one ordered arrangement. A stack with an electrode of pure Fe, Co or Ni has collinear spin, and any other has no spin, even if it's magnetic. A barrier is the distance from the Fermi level to the film's band edge, extrapolated to its outermost cations along the straight line of the electrostatic potential at its middle's atoms, whose slope is the field. In a polar (001) fluorite that line is fitted with a tail from each face, which falls to 31% a plane, so its field is the one that the middle would have without the faces' distortions. These ideal interfaces miss our marks against measured ones, which are rough, oxidised and full of defects. Our 52 barriers with HSE06's edges are a mean of 0.6 eV (28%) off, counting three that we couldn't calculate as wholly wrong, and their changes between electrodes 0.47 eV (94%), with 71% of signs right. In GaN the Fermi level always came out too near the valence band, by up to 1.2 eV. In our own tests, HSE06 in the whole stack differed from its edges alone by a mean of 0.15 eV, and by up to 0.7 (25%). An electrode twice as thick moved two stacks' barriers by up to 0.07 eV (3%), and Quantum ESPRESSO matched VASP's PBEsol barriers to a mean of 0.01 eV (under 1%). Faces of nearly the same energy can have very different barriers, and the search can miss a lower one. Between HfO₂, Hf₀.₅Zr₀.₅O₂ and ZrO₂ on one electrode, beyond the usual shift between those films, 30% of the barriers differed by over 0.25 eV (14% of their mean), and the worst by 2.5 eV, which can reverse the change on switching. So such a difference may come from the face that was found, and not from the film or electrode."], "members": [{"member": "ending in (Zr,Ti)O₂", "note": "It has doubts on the k-mesh and carriers that may spill into the film in r²SCAN+rVV10.", "r²SCAN+rVV10": 0.24, "PBEsol": 0.12, "LDA": 0.07, "RPBE": 0.12, "TASK": 0.32}, {"member": "ending in PbO", "note": "Symmetry holds its faces, which may be at a saddle point. ", "r²SCAN+rVV10": 1.16, "PBEsol": 0.98, "LDA": 0.92, "RPBE": 0.99, "TASK": 1.3}], "agreement": {"margin": 0.05, "all methods": {"on_each_member's_sign": {"agree": 2, "disagree": 0}, "on_each_pair's_order": {"agree": 1, "disagree": 0}}, "PBEsol against r²SCAN+rVV10": {"on_each_member's_sign": {"agree": 2, "disagree": 0}, "on_each_pair's_order": {"agree": 1, "disagree": 0}, "mean_difference": -0.15, "mean_absolute_difference_as_percent_of_the_mean_size": 21.4, "mean_absolute_difference_in_changes_between_members_as_percent_of_their_mean_size": 6.5}, "LDA against r²SCAN+rVV10": {"on_each_member's_sign": {"agree": 2, "disagree": 0}, "on_each_pair's_order": {"agree": 1, "disagree": 0}, "mean_difference": -0.205, "mean_absolute_difference_as_percent_of_the_mean_size": 29.3, "mean_absolute_difference_in_changes_between_members_as_percent_of_their_mean_size": 7.6}, "RPBE against r²SCAN+rVV10": {"on_each_member's_sign": {"agree": 2, "disagree": 0}, "on_each_pair's_order": {"agree": 1, "disagree": 0}, "mean_difference": -0.145, "mean_absolute_difference_as_percent_of_the_mean_size": 20.7, "mean_absolute_difference_in_changes_between_members_as_percent_of_their_mean_size": 5.4}, "TASK against r²SCAN+rVV10": {"on_each_member's_sign": {"agree": 2, "disagree": 0}, "on_each_pair's_order": {"agree": 1, "disagree": 0}, "mean_difference": 0.11, "mean_absolute_difference_as_percent_of_the_mean_size": 15.7, "mean_absolute_difference_in_changes_between_members_as_percent_of_their_mean_size": 6.5}}}, {"quantity": "the electron barrier at the top electrode, with the polarisation pointing away from it, with HSE06's band edges, in eV", "methods_and_checks": ["Each is a shorted, periodic stack at 0 K, relaxed in r²SCAN+rVV10 in VASP from one domain, with interfaces that the learned potential PET-MAD proposed. The other methods are single points on that structure. The electrodes are strained onto the film, by amounts and in cells that can differ between members. An alloy is one ordered arrangement. A stack with an electrode of pure Fe, Co or Ni has collinear spin, and any other has no spin, even if it's magnetic. A barrier is the distance from the Fermi level to the film's band edge, extrapolated to its outermost cations along the straight line of the electrostatic potential at its middle's atoms, whose slope is the field. In a polar (001) fluorite that line is fitted with a tail from each face, which falls to 31% a plane, so its field is the one that the middle would have without the faces' distortions. The values with HSE06's edges are r²SCAN+rVV10's, moved by HSE06's shift of the edge in the film's bulk, so for one bulk their changes are r²SCAN+rVV10's own. These ideal interfaces miss our marks against measured ones, which are rough, oxidised and full of defects. Our 52 barriers with HSE06's edges are a mean of 0.6 eV (28%) off, counting three that we couldn't calculate as wholly wrong, and their changes between electrodes 0.47 eV (94%), with 71% of signs right. In GaN the Fermi level always came out too near the valence band, by up to 1.2 eV. In our own tests, HSE06 in the whole stack differed from its edges alone by a mean of 0.15 eV, and by up to 0.7 (25%). An electrode twice as thick moved two stacks' barriers by up to 0.07 eV (3%), and Quantum ESPRESSO matched VASP's PBEsol barriers to a mean of 0.01 eV (under 1%). Faces of nearly the same energy can have very different barriers, and the search can miss a lower one. Between HfO₂, Hf₀.₅Zr₀.₅O₂ and ZrO₂ on one electrode, beyond the usual shift between those films, 30% of the barriers differed by over 0.25 eV (14% of their mean), and the worst by 2.5 eV, which can reverse the change on switching. So such a difference may come from the face that was found, and not from the film or electrode."], "members": [{"member": "ending in (Zr,Ti)O₂", "note": "It has doubts on the k-mesh and carriers that may spill into the film in r²SCAN+rVV10.", "HSE06's edges on r²SCAN+rVV10's line-up": 2.13}, {"member": "ending in PbO", "note": "Symmetry holds its faces, which may be at a saddle point. ", "HSE06's edges on r²SCAN+rVV10's line-up": 1.77}]}, {"quantity": "the electron barrier at the top electrode, with the polarisation pointing away from it, in eV", "methods_and_checks": ["Each is a shorted, periodic stack at 0 K, relaxed in r²SCAN+rVV10 in VASP from one domain, with interfaces that the learned potential PET-MAD proposed. The other methods are single points on that structure. The electrodes are strained onto the film, by amounts and in cells that can differ between members. An alloy is one ordered arrangement. A stack with an electrode of pure Fe, Co or Ni has collinear spin, and any other has no spin, even if it's magnetic. A barrier is the distance from the Fermi level to the film's band edge, extrapolated to its outermost cations along the straight line of the electrostatic potential at its middle's atoms, whose slope is the field. In a polar (001) fluorite that line is fitted with a tail from each face, which falls to 31% a plane, so its field is the one that the middle would have without the faces' distortions. These ideal interfaces miss our marks against measured ones, which are rough, oxidised and full of defects. Our 52 barriers with HSE06's edges are a mean of 0.6 eV (28%) off, counting three that we couldn't calculate as wholly wrong, and their changes between electrodes 0.47 eV (94%), with 71% of signs right. In GaN the Fermi level always came out too near the valence band, by up to 1.2 eV. In our own tests, HSE06 in the whole stack differed from its edges alone by a mean of 0.15 eV, and by up to 0.7 (25%). An electrode twice as thick moved two stacks' barriers by up to 0.07 eV (3%), and Quantum ESPRESSO matched VASP's PBEsol barriers to a mean of 0.01 eV (under 1%). Faces of nearly the same energy can have very different barriers, and the search can miss a lower one. Between HfO₂, Hf₀.₅Zr₀.₅O₂ and ZrO₂ on one electrode, beyond the usual shift between those films, 30% of the barriers differed by over 0.25 eV (14% of their mean), and the worst by 2.5 eV, which can reverse the change on switching. So such a difference may come from the face that was found, and not from the film or electrode."]}, {"quantity": "the upward polarisation in the film's middle, as a share of the bulk's at the same strain, after relaxing from the upward state", "methods_and_checks": ["Each is a shorted, periodic stack at 0 K, relaxed in r²SCAN+rVV10 in VASP from one domain, with interfaces that the learned potential PET-MAD proposed. The other methods are single points on that structure. The electrodes are strained onto the film, by amounts and in cells that can differ between members. An alloy is one ordered arrangement. A stack with an electrode of pure Fe, Co or Ni has collinear spin, and any other has no spin, even if it's magnetic. The barriers' changes on switching also miss our mark. Eight are a mean of 0.7 eV (130%) from measured ones, which is worse than guessing no change. SrRuO₃'s screening length on BaTiO₃ is 2.1 and 3.4 times two measured ones. An electrode twice as thick moved two stacks' changes by 0.05 eV (14 and 10%). Faces of nearly the same energy can have very different barriers, and the search can miss a lower one. Between HfO₂, Hf₀.₅Zr₀.₅O₂ and ZrO₂ on one electrode, beyond the usual shift between those films, 30% of the barriers differed by over 0.25 eV (14% of their mean), and the worst by 2.5 eV, which can reverse the change on switching. So such a difference may come from the face that was found, and not from the film or electrode."], "members": [{"member": "ending in (Zr,Ti)O₂", "note": "It has doubts on the k-mesh and carriers that may spill into the film in r²SCAN+rVV10.", "r²SCAN+rVV10": 0.86}, {"member": "ending in PbO", "note": "Symmetry holds its faces, which may be at a saddle point. ", "r²SCAN+rVV10": 0.98}]}, {"quantity": "the top electrode's electron barrier with the polarisation pointing away from it, less that with it pointing towards it, in eV", "methods_and_checks": ["Each is a shorted, periodic stack at 0 K, relaxed in r²SCAN+rVV10 in VASP from one domain, with interfaces that the learned potential PET-MAD proposed. The other methods are single points on that structure. The electrodes are strained onto the film, by amounts and in cells that can differ between members. An alloy is one ordered arrangement. A stack with an electrode of pure Fe, Co or Ni has collinear spin, and any other has no spin, even if it's magnetic. A barrier is the distance from the Fermi level to the film's band edge, extrapolated to its outermost cations along the straight line of the electrostatic potential at its middle's atoms, whose slope is the field. In a polar (001) fluorite that line is fitted with a tail from each face, which falls to 31% a plane, so its field is the one that the middle would have without the faces' distortions. A cubic electrode on a perovskite starts from one registry in both polarities, and otherwise each polarity has its own lowest interfaces. A change in their bonding can outweigh the imperfect screening, and reverse the sign. The barriers' changes on switching also miss our mark. Eight are a mean of 0.7 eV (130%) from measured ones, which is worse than guessing no change. SrRuO₃'s screening length on BaTiO₃ is 2.1 and 3.4 times two measured ones. An electrode twice as thick moved two stacks' changes by 0.05 eV (14 and 10%). Faces of nearly the same energy can have very different barriers, and the search can miss a lower one. Between HfO₂, Hf₀.₅Zr₀.₅O₂ and ZrO₂ on one electrode, beyond the usual shift between those films, 30% of the barriers differed by over 0.25 eV (14% of their mean), and the worst by 2.5 eV, which can reverse the change on switching. So such a difference may come from the face that was found, and not from the film or electrode."], "members": [{"member": "ending in (Zr,Ti)O₂", "note": "It has doubts on the k-mesh and carriers that may spill into the film in r²SCAN+rVV10.", "r²SCAN+rVV10": 1.59, "PBEsol": 1.51, "LDA": 1.51, "RPBE": 1.53, "TASK": 1.77}, {"member": "ending in PbO", "note": "Symmetry holds its faces, which may be at a saddle point. "}]}, {"quantity": "the top electrode's effective screening length, in Å", "methods_and_checks": ["Each is a shorted, periodic stack at 0 K, relaxed in r²SCAN+rVV10 in VASP from one domain, with interfaces that the learned potential PET-MAD proposed. The other methods are single points on that structure. The electrodes are strained onto the film, by amounts and in cells that can differ between members. An alloy is one ordered arrangement. A stack with an electrode of pure Fe, Co or Ni has collinear spin, and any other has no spin, even if it's magnetic. A barrier is the distance from the Fermi level to the film's band edge, extrapolated to its outermost cations along the straight line of the electrostatic potential at its middle's atoms, whose slope is the field. In a polar (001) fluorite that line is fitted with a tail from each face, which falls to 31% a plane, so its field is the one that the middle would have without the faces' distortions. The effective screening length is ε₀ times the barrier's change on switching, over the displacement field's. A cubic electrode on a perovskite starts from one registry in both polarities, and otherwise each polarity has its own lowest interfaces. A change in their bonding can outweigh the imperfect screening, and reverse the sign. The barriers' changes on switching also miss our mark. Eight are a mean of 0.7 eV (130%) from measured ones, which is worse than guessing no change. SrRuO₃'s screening length on BaTiO₃ is 2.1 and 3.4 times two measured ones. An electrode twice as thick moved two stacks' changes by 0.05 eV (14 and 10%). Faces of nearly the same energy can have very different barriers, and the search can miss a lower one. Between HfO₂, Hf₀.₅Zr₀.₅O₂ and ZrO₂ on one electrode, beyond the usual shift between those films, 30% of the barriers differed by over 0.25 eV (14% of their mean), and the worst by 2.5 eV, which can reverse the change on switching. So such a difference may come from the face that was found, and not from the film or electrode."], "members": [{"member": "ending in (Zr,Ti)O₂", "note": "It has doubts on the k-mesh and carriers that may spill into the film in r²SCAN+rVV10.", "r²SCAN+rVV10": 0.1}, {"member": "ending in PbO", "note": "Symmetry holds its faces, which may be at a saddle point. "}]}, {"quantity": "the field along the polarisation, in MV/cm", "methods_and_checks": ["Each is a shorted, periodic stack at 0 K, relaxed in r²SCAN+rVV10 in VASP from one domain, with interfaces that the learned potential PET-MAD proposed. The other methods are single points on that structure. The electrodes are strained onto the film, by amounts and in cells that can differ between members. An alloy is one ordered arrangement. A stack with an electrode of pure Fe, Co or Ni has collinear spin, and any other has no spin, even if it's magnetic. A barrier is the distance from the Fermi level to the film's band edge, extrapolated to its outermost cations along the straight line of the electrostatic potential at its middle's atoms, whose slope is the field. In a polar (001) fluorite that line is fitted with a tail from each face, which falls to 31% a plane, so its field is the one that the middle would have without the faces' distortions. A cubic electrode on a perovskite starts from one registry in both polarities, and otherwise each polarity has its own lowest interfaces. A change in their bonding can outweigh the imperfect screening, and reverse the sign. The barriers' changes on switching also miss our mark. Eight are a mean of 0.7 eV (130%) from measured ones, which is worse than guessing no change. SrRuO₃'s screening length on BaTiO₃ is 2.1 and 3.4 times two measured ones. An electrode twice as thick moved two stacks' changes by 0.05 eV (14 and 10%). Faces of nearly the same energy can have very different barriers, and the search can miss a lower one. Between HfO₂, Hf₀.₅Zr₀.₅O₂ and ZrO₂ on one electrode, beyond the usual shift between those films, 30% of the barriers differed by over 0.25 eV (14% of their mean), and the worst by 2.5 eV, which can reverse the change on switching. So such a difference may come from the face that was found, and not from the film or electrode."], "members": [{"member": "ending in (Zr,Ti)O₂", "note": "It has doubts on the k-mesh and carriers that may spill into the film in r²SCAN+rVV10.", "r²SCAN+rVV10": -4.73, "PBEsol": -4.5, "LDA": -4.49, "RPBE": -4.55, "TASK": -5.26}, {"member": "ending in PbO", "note": "Symmetry holds its faces, which may be at a saddle point. "}]}]}